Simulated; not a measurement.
{"formula": "YMg9Ag3", "space_group": "C2/m", "property": "plasma frequency and Fermi velocity", "method": {"name": "r²SCAN", "program": "The DFT code and BoltzTraP2 26.3.1", "known_error": "In our tests on 28 metals, its plasma frequencies missed the measured ones by 13% in the median and were mostly too high, most of all in the magnets Fe and FeSn, at 1.7 and 2.6 times the measured."}, "notes": ["BoltzTraP2 interpolated the bands from 4599 irreducible k-points. The sums over the Fermi surface are at 300 K, without spin–orbit coupling. The plasma frequency is Drude's, unscreened. All electrons are taken to have one mean free path λ, which isn't calculated. Correlations that make electrons heavier are left out."], "structure": {"cell": {"a": 5.628, "b": 14.052, "c": 7.468, "beta": 110.91}, "sites": [["Y", "2a", 0, 0, 0], ["Mg", "2c", 0, 0, 0.5], ["Mg", "8j", 0.0975, 0.3919, 0.2097], ["Mg", "8j", 0.1701, 0.176, 0.3387], ["Ag", "2d", 0, 0.5, 0.5], ["Ag", "4e", 0.25, 0.25, 0]], "relaxed_in": "r²SCAN", "starting_structure": "a calculated one from the Alexandria database"}, "values": {"plasma_frequency_eV": 4.79, "rms_fermi_velocity_1e5_m_per_s": 5.93, "resistivity_times_mean_free_path_1e-16_ohm_m2": 14.0, "lowest_plasma_frequency_eV": 4.62, "highest_plasma_frequency_eV": 5.03, "resistivity_times_mean_free_path_along_best_axis_1e-16_ohm_m2": 13.4, "resistivity_times_mean_free_path_along_worst_axis_1e-16_ohm_m2": 14.3}, "ground_state": {"method": "r²SCAN", "program": "dft", "energy_above_hull_meV_per_atom": 11, "magnetic_order": "none"}, "notes_on_the_results": {"notes": ["The plasma frequency is 5.03 eV along a, 4.70 along b and 4.62 normal to the ab plane, with a root mean square of 4.79. On their own k-mesh, these sums have 0.53 states per eV and atom at the Fermi level.", "The resistivity times λ is 13.4 × 10⁻¹⁶ Ω m² at 9° from a, 14.2 along b and 14.3 at 9° from the normal to the ab plane, with a harmonic mean of 14.0."]}, "run_times": {"this_property": ["r²SCAN single point with band energies, 13 runs (13 atoms, 192 k-points): from 13 s (bands at 97 k-points) to 46 s (bands at 1,150 k-points) on 16 vCPUs (AMD EPYC), summing to 6.0 min.", "BoltzTraP2, band interpolation and Boltzmann transport, 4 runs (13 atoms): from 5 s (8 bands, 97 irreducible k-points) to 16 s (9 bands, 1,646 irreducible k-points) on 4 vCPUs (AMD EPYC), summing to 34 s.", "BoltzTraP2, band interpolation and Boltzmann transport (13 atoms, 9 bands, 4,599 irreducible k-points): 79 s on 32 vCPUs (AMD EPYC).", "Together these used 2.3 vCPU-hours."]}}